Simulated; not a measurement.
{"formula": "PbIBr", "space_group": "Pnma", "property": "Raman spectrum", "method": {"name": "harmonic modes at Γ, from force constants by displacements in r²SCAN+rVV10, and Born charges and Raman tensors by perturbation theory in r²SCAN, with Placzek's formula for a powder's areas at 532 nm and 300 K, off resonance", "program": "The DFT code, with our own scripts for the modes, their symmetries and their areas", "known_error": "In our tests on 40 insulators, half of 110 measured Raman lines were met within 1.4%, and nine in ten within 7%; the line of largest area was the one that is measured strongest in 8 of 10 crystals (whose spectra we took from memory), and no efficiency was set against a measured one."}, "notes": ["Strongest means of largest area. Widths aren't calculated, and a narrow line may stand taller.", "Only a few kinds of bond are examined in naming a mode's motion, so it may also stretch others.", "The vibrations are calculated without spin–orbit coupling, which can shift them with such heavy atoms.", "The remaining notes are on the crystal's structure and ground state.", "Without spin–orbit coupling, the gap in r²SCAN+rVV10 of a halide of Tl or Pb is typically about 10% too narrow.", "With spin–orbit coupling a gap in r²SCAN+rVV10 is usually too narrow, so it needn't be nearer the real one than the gap without."], "caution": "Some of these results are doubtful; see the notes after them.", "values": {"lines_allowed_by_symmetry": 18, "strongest_line_cm-1": 57, "strongest_line_percent_of_area": 40, "strongest_line_efficiency_1e-9_per_cm_per_sr": 2700, "total_efficiency_1e-9_per_cm_per_sr": 6900, "lines": [{"frequency_cm-1": 24, "symmetry": "B1g", "area_percent_of_strongest": null, "kinetic_energy_and_motion": "Pb 96%"}, {"frequency_cm-1": 31, "symmetry": "Ag", "area_percent_of_strongest": null, "kinetic_energy_and_motion": "Pb 80%, I 18%"}, {"frequency_cm-1": 31, "symmetry": "B3g", "area_percent_of_strongest": null, "kinetic_energy_and_motion": "Pb 93%"}, {"frequency_cm-1": 51, "symmetry": "Ag", "area_percent_of_strongest": 14, "kinetic_energy_and_motion": "Pb 59%, I 36%"}, {"frequency_cm-1": 51, "symmetry": "B2g", "area_percent_of_strongest": "<1", "kinetic_energy_and_motion": "Pb 59%, I 34%"}, {"frequency_cm-1": 55, "symmetry": "B2g", "area_percent_of_strongest": 7, "kinetic_energy_and_motion": "I 85%"}, {"frequency_cm-1": 57, "symmetry": "Ag", "area_percent_of_strongest": 100, "kinetic_energy_and_motion": "I 56%, Pb 39%"}, {"frequency_cm-1": 68, "symmetry": "B1g", "area_percent_of_strongest": 6, "kinetic_energy_and_motion": "I 96%"}, {"frequency_cm-1": 78, "symmetry": "B2g", "area_percent_of_strongest": 4, "kinetic_energy_and_motion": "Pb 90%"}, {"frequency_cm-1": 78, "symmetry": "B3g", "area_percent_of_strongest": "<1", "kinetic_energy_and_motion": "I 93%"}, {"frequency_cm-1": 89, "symmetry": "Ag", "area_percent_of_strongest": 67, "kinetic_energy_and_motion": "I 80%"}, {"frequency_cm-1": 102, "symmetry": "B1g", "area_percent_of_strongest": "<1", "kinetic_energy_and_motion": "Br 99%; stretches Pb–Br"}, {"frequency_cm-1": 103, "symmetry": "B3g", "area_percent_of_strongest": 3, "kinetic_energy_and_motion": "Br 97%; stretches Pb–Br"}, {"frequency_cm-1": 103, "symmetry": "Ag", "area_percent_of_strongest": 9, "kinetic_energy_and_motion": "Br 90%; stretches Pb–Br"}, {"frequency_cm-1": 107, "symmetry": "B2g", "area_percent_of_strongest": "<1", "kinetic_energy_and_motion": "Pb 34%, Br 33%, I 33%; stretches Pb–Br"}, {"frequency_cm-1": 116, "symmetry": "B2g", "area_percent_of_strongest": 7, "kinetic_energy_and_motion": "Br 52%, I 42%; stretches Pb–Br"}, {"frequency_cm-1": 125, "symmetry": "Ag", "area_percent_of_strongest": 31, "kinetic_energy_and_motion": "Br 92%; stretches Pb–Br"}, {"frequency_cm-1": 128, "symmetry": "B2g", "area_percent_of_strongest": 4, "kinetic_energy_and_motion": "Br 92%; stretches Pb–Br"}], "optical_modes_by_where_symmetry_allows_them": {"Raman": "6Ag + 3B1g + 6B2g + 3B3g", "infrared": "5B1u + 2B2u + 5B3u", "neither Raman nor infrared": "3Au"}, "mean_electronic_permittivity": 6.44}, "structure": {"cell": {"a": 8.664, "b": 4.443, "c": 10.485}, "sites": [["Pb", "4c", 0.1639, 0.25, 0.1546], ["I", "4c", 0.0004, 0.25, 0.6708], ["Br", "4c", 0.3428, 0.25, 0.4464]], "relaxed_in": "r²SCAN+rVV10", "starting_structure": "a calculated one from the Materials Project"}, "ground_state": {"method": "r²SCAN+rVV10", "program": "dft", "energy_above_hull_meV_per_atom": 0, "magnetic_order": "none"}, "notes_on_the_results": {"notes": ["Its lines under 50 cm⁻¹ aren't counted among the strongest, in the shares or in the efficiencies. They lie close to the laser's own line, and their areas go nearly as the inverse square of an unsure frequency. As calculated, and in percent of the strongest line above 50 cm⁻¹, those areas are 18 at 24, 43 at 31 and under 1 at 31 cm⁻¹.", "The line at 89 cm⁻¹ is 67% as strong as the strongest, so the calculation's error could make them change places.", "In the vibration at 57 cm⁻¹, with the largest move of an atom taken as 0.1 Å, the first-order changes of length include −0.02 to +0.08 Å for Pb–Br (2.98 to 3.43 Å long, and changing most at 2.98).", "With a least direct gap of only 3.00 eV in r²SCAN+rVV10, the Raman strengths are rough, and in our test a gap of 1.2 eV gave ZnO the wrong strongest line. They grow fast as a gap narrows, so any error in the gap shows in them, and a laser of 2.33 eV that is near the real gap, or above it, gives other strengths, by resonance.", "A separate calculation of its harmonic spectrum, by frozen waves, found no imaginary mode at its own wavevectors."]}, "run_times": {"this_property": ["r²SCAN+rVV10 finite-difference Γ-point phonons with their ground state (12 atoms, 40 k-points): 65 s on 16 vCPUs (Intel Xeon).", "r²SCAN DFPT permittivity and Born charges with their ground state (12 atoms, 40 k-points, further k-points of its own for the field's response): 29 s on 4 vCPUs (AMD EPYC 9R05).", "r²SCAN DFPT Raman tensors and χ⁽²⁾ with their ground state (12 atoms, 45 k-points, 180-point k-mesh for the density and further k-points of its own for the field's response): 2.7 min on 16 vCPUs (Intel Xeon).", "Together these used 63 vCPU-minutes."]}}